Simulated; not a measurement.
{"formula": "PdAu4Zn3", "space_group": "I4/mmm", "property": "electric field gradients and quadrupole couplings", "method": {"name": "r²SCAN", "program": "our DFT code", "known_error": "These runs use's own PAW data, which differ from the ground state's."}, "notes": ["The gradients are for atoms at rest. Vzz is the tensor's principal value of largest size. A coupling is the size of eQVzz/h, for the isotope's tabulated quadrupole moment Q (Stone, IAEA, INDC(NDS)-0833, 2021). A site's number counts its element's sites in the structure's order.", "Spin–orbit coupling is left out, which can move the gradients at and beside Au. In our tests it moved some heavy elements' by next to nothing, and Bi's in Bi₂Se₃ by over half."], "caution": "Some of these results are doubtful; see the notes after them.", "values": {"sites": {"Pd": {"Vzz_1e21_V_per_m2": -4.63, "asymmetry": 0.0, "isotope": "105Pd", "quadrupole_coupling_size_MHz": 73.9, "highest_NQR_line_MHz": 22.2}, "Au": {"Vzz_1e21_V_per_m2": -8.15, "asymmetry": 0.17, "Vzz_axis": "at right angles to c", "isotope": "197Au", "quadrupole_coupling_size_MHz": 108, "highest_NQR_line_MHz": 54.2}, "Zn1": {"Vzz_1e21_V_per_m2": 1.15, "asymmetry": 0.0, "isotope": "67Zn", "quadrupole_coupling_size_MHz": 3.38, "highest_NQR_line_MHz": 1.02}, "Zn2": {"Vzz_1e21_V_per_m2": -1.79, "asymmetry": 0.0, "isotope": "67Zn", "quadrupole_coupling_size_MHz": 5.27, "highest_NQR_line_MHz": 1.58}}}, "structure": {"cell": {"a": 4.04, "c": 15.435}, "sites": [["Pd", "2a", 0, 0, 0], ["Au", "8g", 0, 0.5, 0.1298], ["Zn", "2b", 0, 0, 0.5], ["Zn", "4e", 0, 0, 0.2467]], "relaxed_in": "r²SCAN", "starting_structure": "a calculated one from the Alexandria database"}, "ground_state": {"method": "r²SCAN", "program": "our DFT code", "energy_above_hull_meV_per_atom": 32, "magnetic_order": "none"}, "notes_on_the_results": {"notes": ["By Löwdin's projections in our DFT code, Au's d orbitals hold 9.77 electrons, and dxy + dx²−y² − (dxz + dyz)/2 − dz² is +0.01, with z along the axis of Vzz. These counts move charge from anions to cations, so they compare only between sites with like neighbours, and to about 0.03 electron. A positive imbalance makes Vzz more positive, but uneven p orbitals, which aren't counted, often outweigh it.", "The gradient at Pd is what is left of large parts that cancel. In our repeats of gradients over 0.3 × 10²¹ V/m² that passed our other checks, our DFT code's and VASP's sizes differed by over a quarter at 3 of 36 sites of Pd.", "The gradient at Au is less sure than the known error says. Those of linear gold(I) were 11 to 38% too small, and those of square-planar gold(III) up to 1.9 mm/s off, most of all where the measured one is near zero.", "At Pd, Zn1 and Zn2, a coarser mesh of k-points may change the gradient by up to a quarter, or by 0.04 × 10²¹ V/m² where it is small."]}, "run_times": {"this_property": ["Our DFT code, r²SCAN single point with electric field gradients (8 atoms, 3,087 k-points): 80 s on 4 vCPUs (Intel Xeon).", "Our DFT code, r²SCAN single point with electric field gradients on a coarser k-mesh as a check (8 atoms, 1,728 k-points): 33 s on 4 vCPUs (Intel Xeon).", "Our DFT code, r²SCAN single point (8 atoms, 800 k-points): 24 s on 4 vCPUs (AMD EPYC).", "Together these used 9.1 vCPU-minutes."]}}